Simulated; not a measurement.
{"formula": "La2W3O12", "space_group": "C2/c", "property": "vacancy", "of": {"defect": "O vacancy", "site": ["O", "8f", 0.1179, 0.2126, 0.4266], "charge": 0}, "method": {"name": "r²SCAN supercell, relaxed in a fixed cell", "program": "dft", "known_error": "In 25 pure metals the vacancy's energy was 0.3 eV from the measured one on average and up to 1.1 eV off, and O's in twelve oxides 0.8 eV and up to 1.9; no alloy or metallic compound was checked, and of magnetic compounds only two oxides, whose O vacancies were 0.3 and 0.9 eV too high."}, "notes": ["It is in a supercell of 102 atoms that repeats every 11.8 Å.", "In the compound the chemical potential of O is at most its element's, and wherever it is lower, the vacancy costs less by as much.", "Only the neutral defect was calculated, though in a crystal with a gap a charged one may cost less.", "An element's sites are numbered in the order in which the structure lists them.", "The values leave out spin–orbit coupling.", "The remaining notes are on the crystal's structure and ground state.", "In a wide-gap oxide of Ti, V, Nb, Ta, Mo or W, the gap in r²SCAN is typically 0 to 15% below the measured edge of absorption, by our tests."], "values": {"formation_energy_with_its_atom_put_in_its_element_eV": 4.71, "the_same_with_no_atom_moved_eV": 5.32, "element_as": "O₂ molecules", "change_of_net_moment_muB": 0.0}, "structure": {"cell": {"a": 7.902, "b": 11.846, "c": 11.717, "beta": 109.42}, "sites": [["La", "8f", 0.1816, 0.1264, 0.096], ["W", "4e", 0, 0.8819, 0.25], ["W", "8f", 0.1543, 0.3537, 0.5464], ["O", "8f", 0.0123, 0.0404, 0.8853], ["O", "8f", 0.0685, 0.3001, 0.9617], ["O", "8f", 0.1179, 0.2126, 0.4266], ["O", "8f", 0.1373, 0.4613, 0.4413], ["O", "8f", 0.1909, 0.2043, 0.7803], ["O", "8f", 0.219, 0.4223, 0.69]], "relaxed_in": "r²SCAN", "starting_structure": "a calculated one from the Materials Project"}, "ground_state": {"method": "r²SCAN", "program": "dft", "energy_above_hull_meV_per_atom": 0, "magnetic_order": "none"}, "notes_on_the_results": {"notes": ["Of the sites that DFT relaxed, the cheapest is O3.", "Relaxing moves the nearest atoms: 2 W by 0.07 Å inwards on average. The distances that shorten by 0.4 Å or more, to under 3.6 Å, are 1 La–O from 4.19 to 3.54 Å and 1 O–O from 3.79 to 3.35 Å. One further O atom moves by 0.8 Å.", "The crystal's gap in r²SCAN is 4.28 eV, and the vacancy leaves 2.0 electrons in it, about 2.2 eV above the valence band.", "A learned potential (PET-OMat) gave DFT its first guesses. It also pushed the atoms around this vacancy to look for other minima, and the lowest that it reached in that way led DFT to the same energy as another starting structure. From the undistorted crystal, DFT reached the same energy. Also relaxed: O5 from a pushed guess, 0.56 eV higher (its largest move is O's 0.24 Å and its highest filled level lies about 2.5 eV above the valence band); O4 from a pushed guess, 0.60 eV higher (its largest move is O's 0.24 Å and its highest filled level lies about 2.6 eV above the valence band); O2, 0.91 eV higher (its largest move is O's 0.40 Å and its highest filled level lies about 3.1 eV above the valence band); O6, 0.98 eV higher; O1 from the undistorted crystal, 1.00 eV higher; O4 from another pushed guess, 1.19 eV higher; O4 from its first guess, 1.35 eV higher."]}, "run_times": {"this_property": ["The learned potential PET-OMat, relaxations of a supercell with a vacancy (101 atoms, 6 defect positions): 15 min on 16 vCPUs (AMD EPYC).", "r²SCAN relaxation in a fixed cell, 17 runs (4 k-points): from 42 s (102 atoms, 6 steps) to 3.0 min (101 atoms, 20 steps) on 16 vCPUs (AMD EPYC), summing to 29 min.", "r²SCAN single point, 40 runs: from 13 s (34 atoms, 48 k-points) to 2.4 min (101 atoms, 4 k-points, spin-polarised) on 16 vCPUs (AMD EPYC), summing to 41 min.", "Together these used 23 vCPU-hours.", "Its runs, timed or not, include those on the perfect crystal, but not any shared ones behind its element's energy."]}}